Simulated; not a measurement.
{"formula": "La2WO6", "space_group": "Pmn2_1", "property": "point defect", "of": {"defect": "W vacancy", "site_is_one_of": [["W", "2a", 0, 0.2492, 0.5205], ["W", "4b", 0.1682, 0.7299, 0.989]]}, "method": {"name": "HSE06 supercell at one k-point, with the atoms held where r²SCAN left them after a search in PBEsol, and corrected for its size", "program": "VASP 6.6.1, with our DFT code for the band gap and the permittivities, and pydefect 0.10.1 for the correction", "known_error": "This sort of defect wasn't checked systematically, but donors' levels deeper than 0.1 eV were 0.3 eV from measured ones on average, and anion vacancies' 0.5 eV."}, "notes": ["Charges from +4 to −6 were calculated, in a supercell of 108 atoms whose images lie 10.5 Å apart. There, at one mean-value k-point, away from Γ, VASP relaxed 99 defect structures with PBEsol, and then, with r²SCAN, the best at each charge that the defect held. A relaxation stops, often at its first step in the second functional, once it is predicted to gain under 4 meV more in the first or 8 meV in the second, and that gain is counted. One that runs out of steps may have up to 50 meV left. The size correction (after Kumagai and Oba) uses a static permittivity of 18 to 25 by axis.", "Only the nearest neighbours are listed, so longer bonds may be left out.", "In such a compound of W, HSE06's gap may be too wide as well as too narrow, and the levels' depths err with it.", "The remaining notes are on the crystal's structure and ground state.", "A real form can lie above another if it is made at high pressure or temperature. DFT can also misrank two forms, as r²SCAN puts rutile above anatase, and hcp Co above bcc.", "In a wide-gap oxide of Ti, V, Nb, Ta, Mo or W, the gap in r²SCAN is typically 0 to 15% below the measured edge of absorption, by our tests."], "caution": "Some of these results are doubtful; see the notes after them.", "values": {"host_band_gap_eV": 4.34, "stable_charges": null, "transition_levels": [{"charges": "+4/+3", "above_valence_band_eV": null, "below_conduction_band_eV": null}, {"charges": "+3/+1", "above_valence_band_eV": null, "below_conduction_band_eV": null}, {"charges": "+1/-1", "above_valence_band_eV": 1.59, "below_conduction_band_eV": 2.75}, {"charges": "-1/-2", "above_valence_band_eV": 1.82, "below_conduction_band_eV": 2.51}, {"charges": "-2/-4", "above_valence_band_eV": 2.31, "below_conduction_band_eV": 2.03}, {"charges": "-4/-6", "above_valence_band_eV": 3.05, "below_conduction_band_eV": 1.29}]}, "structure": {"cell": {"a": 16.578, "b": 8.89, "c": 5.529}, "sites": [["La", "2a", 0, 0.0371, 0], ["La", "2a", 0, 0.7106, 0.4158], ["La", "4b", 0.1598, 0.0059, 0.5065], ["La", "4b", 0.1811, 0.3411, 0.0371], ["W", "2a", 0, 0.2492, 0.5205], ["W", "4b", 0.1682, 0.7299, 0.989], ["O", "2a", 0, 0.0077, 0.5414], ["O", "2a", 0, 0.4482, 0.5373], ["O", "4b", 0.0794, 0.2117, 0.2743], ["O", "4b", 0.0837, 0.2139, 0.7565], ["O", "4b", 0.0957, 0.874, 0.17], ["O", "4b", 0.0996, 0.7709, 0.7283], ["O", "4b", 0.1108, 0.5828, 0.1494], ["O", "4b", 0.2296, 0.572, 0.8593], ["O", "4b", 0.2416, 0.798, 0.231], ["O", "4b", 0.2449, 0.8608, 0.7701]], "relaxed_in": "r²SCAN", "starting_structure": "a measured one from the Crystallography Open Database"}, "ground_state": {"method": "r²SCAN", "program": "our DFT code", "energy_above_hull_meV_per_atom": 7, "magnetic_order": "none"}, "notes_on_the_results": {"notes": ["VASP then ran HSE06 on eleven of the defect's structures and on the perfect cell, with the atoms held. Those are the states that were stable in r²SCAN or might become so, and the hybrid hasn't tested any other charge. The valence-band top is the perfect cell's highest level, moved by r²SCAN's step from its k-point to the true top, and the gap of 4.3 eV is HSE06's by our DFT code. These values leave out spin–orbit coupling, which narrows the ground state's gap by 0.04 eV.", "The study in r²SCAN has these doubts. At a charge of +3, but for the move of the valence-band top to HSE06's, holes are bound hardly more deeply than in the perfect crystal, if at all, and may lie on the host. So that charge isn't counted. The closed shell at a charge of +2 came out unstable beside a stable open one, from whose structure it wasn't started. So a lower form or spin of it may have been missed, and its energy and levels aren't settled. With the Fermi level at the conduction-band bottom, La on W's site and a distant vacancy of La together may cost less, so there this vacancy may turn into such a pair. Whether a charge more positive than +2 is stable isn't known, since that turns on an energy that this method can't give. The hybrid ran only on its structures, so a level beside a charge of +3 and +2 isn't settled here either.", "A hybrid can put a charge's structures and spins in another order than r²SCAN does, and tends to favour bonds between anions. So any other one that r²SCAN had relaxed was to be repeated too, if by r²SCAN's differences of energy it would come within 0.2 eV of being stable in HSE06, or within 0.8 eV where it has more such bonds than r²SCAN's choice. That added three runs, at a charge of +1, 0 and −3, but none of them changes the stable states.", "As the Fermi level rises through the gap, the defect's charge seems to go from +4 to +3, then +1, then −1, then −2, then −4, then −6. (+4/+3) isn't settled, and came out 0.93 eV above the valence-band top and 3.41 eV below the conduction-band bottom. (+3/+1) isn't settled, and came out 1.33 eV above the valence-band top and 3.01 eV below the conduction-band bottom. It takes more than one electron at once (negative U), and there the charge +2 lies 0.22 eV higher. (+1/−1) lies 1.59 eV above the valence-band top and 2.75 eV below the conduction-band bottom. It takes more than one electron at once, but there the charge 0 lies 0.02 eV higher, so near that a negative U isn't shown. (−1/−2) lies 1.82 eV above the valence-band top and 2.51 eV below the conduction-band bottom. (−2/−4) lies 2.31 eV above the valence-band top and 2.03 eV below the conduction-band bottom. It takes more than one electron at once (negative U), and there the charge −3 lies 0.10 eV higher. (−4/−6) lies 3.05 eV above the valence-band top and 1.29 eV below the conduction-band bottom. It takes more than one electron at once (negative U), and there the charge −5 lies 0.55 eV higher.", "Counting from the valence-band top, the study from r²SCAN's energies, in the same gap, has (+4/+3) at 1.02 eV; (+3/+1) at 1.38 eV; (+1/0) at 1.38 eV; (0/−1) at 1.47 eV; (−1/−2) at 1.87 eV; (−2/−4) at 2.20 eV; (−4/−6) at 2.89 eV. Not all of that study's levels are settled. That study's figures are by VASP.", "At a charge of −6, one O atom nearby moves 1.4 Å, and then has 2 La at 2.07 to 2.34 Å, while one other O atom moves 1.1 Å away from the site. At a charge of −4, one O atom nearby moves 2.2 Å, and then has 1 O at 1.49 Å. At a charge of −2, one O atom nearby moves 1.6 Å, and then has 2 O at 1.44 to 1.48 Å. At a charge of −1, with one unpaired electron and 92% of the atoms' spin on three O, one O atom nearby moves 1.8 Å, into the empty site, and then has 2 O at 1.36 Å. At a charge of +1, with one unpaired electron and 84% of the atoms' spin on two O, one O atom nearby moves 1.7 Å, into the empty site, and then has 2 O at 1.40 to 1.44 Å, while one other O atom moves 1.0 Å, and 5 atoms have between them formed 3 O–O bonds of 1.38 to 1.44 Å.", "At a charge of +1, HSE06 leaves a force of 1.8 eV/Å, net of any in the perfect cell, on an atom, so that state might gain up to some tenths of an eV by relaxing.", "At a charge of 0, −2 and −4 at least one starting structure didn't settle, or rearranged the whole cell, and is left out. It didn't settle on every site, so a lower one may have been missed. At a charge of −4 or above, the vacancy's holes can bond the anions around it in many ways. So further starting structures brought those anions together, or moved one towards the empty site. The most promising new structures, if any, were also relaxed in r²SCAN, and count where it finds them clearly lower. A still lower one isn't ruled out. At a charge of −6 the correction for the cell's size is 2.9 eV. It takes the charge as a point, and hasn't been tested here at so high a charge, so what rests on that state is less sure than usual.", "The remaining notes are on the crystal's structure and ground state.", "The crystal lies 7 meV per atom above another structure of this formula, one from the Materials Project in space group P2_12_12_1."]}, "run_times": {"this_property": ["Our DFT code, r²SCAN single point (54 atoms, 12 k-points): 43 s on 4 vCPUs (AMD EPYC).", "Our DFT code, HSE06 single point with band energies (54 atoms, 8 k-points, bands at 2 k-points): 6.3 min on 32 vCPUs (AMD EPYC).", "Our DFT code, r²SCAN single point with band energies (54 atoms, 30 k-points, bands at 4 k-points): 30 s on 16 vCPUs (AMD EPYC).", "Our DFT code, r²SCAN DFPT Γ-point phonons, permittivity and Born charges with their ground state (54 atoms, 12 k-points, further k-points of its own for the field's response): 8.0 min on 16 vCPUs (AMD EPYC).", "pydefect, finite-size charge corrections, 114 runs: 2 to 4 s each on 4 vCPUs, summing to 4.7 min.", "Its runs, timed or not, include those on the perfect crystal, and the semilocal search for the defect's structures."]}}